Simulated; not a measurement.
{"formula": "Ca4Ru2O9", "space_group": "P2_1/c", "property": "Mössbauer parameters", "of": {"nucleus": "99Ru"}, "method": {"name": "r²SCAN", "program": "dft", "known_error": "In our tests its isomer shifts missed 11 measured ones by 0.06 mm/s on average, of a range of 1.9."}, "notes": ["The parameters are for atoms at rest. Velocities are for the γ ray of 89.4 keV. The coupling is eQVzz, for the excited level's tabulated quadrupole moment Q of +231 mb (Stone, IAEA, INDC(NDS)-0833, 2021). A site's number counts its element's sites in the structure's order.", "The hyperfine field rests on the calculated magnetic order, leaves out its orbital and dipolar parts, which can be as large, and isn't given as a value. In our tests on two oxides, with parallel spins, it was 0.9 and 2.9 times the measured one.", "The isomer shift is against Ru metal, from the density at the nucleus by a straight line that is fitted to the measured shifts of 11 sites. Four of those are complex ions, which we calculated in salts of our own choice. We haven't compared this nucleus's calculated couplings with measured ones.", "The gradients are those of the magnetic state, whose order, uneven filling of the orbitals or slight distortion can give a site a gradient or an asymmetry that the structure's symmetry forbids.", "The gradient at Ru depends on how its open d shell is filled, which spin–orbit coupling, left out here, can change. In our tests on four salts of Fe with nearly degenerate d orbitals, the splittings were mostly 1.6 to 3 times too large.", "The remaining notes are on the crystal's structure and ground state.", "r²SCAN can choose the wrong magnetic order, or give one to a crystal that really has none."], "caution": "The crystal's structure or ground state is in some doubt; see the notes after the results.", "values": {"sites": {"Ru1": {"isomer_shift_mm_per_s": 0.06, "quadrupole_coupling_mm_per_s": -0.06, "Vzz_1e21_V_per_m2": -0.84, "asymmetry": 0.36, "Vzz_axis": "at 49° to its shortest bond (to O)", "contact_hyperfine_field_T": null}, "Ru2": {"isomer_shift_mm_per_s": 0.06, "quadrupole_coupling_mm_per_s": 0.09, "Vzz_1e21_V_per_m2": 1.16, "asymmetry": 0.37, "Vzz_axis": "at 20° to its shortest bond (to O)", "contact_hyperfine_field_T": null}}, "mean_isomer_shift_mm_per_s": 0.06}, "structure": {"cell": {"a": 13.525, "b": 5.683, "c": 9.541, "beta": 90.92}, "sites": [["Ca", "2a", 0, 0, 0], ["Ca", "2b", 0.5, 0, 0], ["Ca", "4e", 0.0799, 0.0596, 0.332], ["Ca", "4e", 0.2553, 0.5631, 0.512], ["Ca", "4e", 0.4085, 0.059, 0.6641], ["Ru", "4e", 0.1689, 0.5033, 0.1734], ["Ru", "4e", 0.3299, 0.0064, 0.3395], ["O", "4e", 0.0588, 0.1767, 0.6091], ["O", "4e", 0.0938, 0.717, 0.6499], ["O", "4e", 0.1291, 0.0395, 0.8594], ["O", "4e", 0.2151, 0.535, 0.9709], ["O", "4e", 0.2503, 0.2043, 0.2009], ["O", "4e", 0.2847, 0.7062, 0.2363], ["O", "4e", 0.3679, 0.2175, 0.9349], ["O", "4e", 0.4049, 0.6815, 0.966], ["O", "4e", 0.4403, 0.0367, 0.2191]], "relaxed_in": "r²SCAN", "starting_structure": "a guess, made by putting other elements into another crystal's structure, and relaxing or resizing it with learned potentials"}, "ground_state": {"method": "r²SCAN", "program": "dft", "energy_above_hull_meV_per_atom": 0, "magnetic_order": "antiferromagnetic"}, "notes_on_the_results": {"notes": ["At Ru1 the calculation gives a contact hyperfine field of size 48.1 T.", "At Ru2 the calculation gives a contact hyperfine field of size 48.1 T.", "By Löwdin's projections, Ru1's d orbitals hold 5.97 electrons, and dxy + dx²−y² − (dxz + dyz)/2 − dz² is −0.01, with z along the axis of Vzz; Ru2's d orbitals hold 5.97 electrons, and dxy + dx²−y² − (dxz + dyz)/2 − dz² is 0.00, with z along the axis of Vzz. These counts move charge from anions to cations, so they compare only between sites with like neighbours, and to about 0.03 electron. A positive imbalance makes Vzz more positive, but uneven p orbitals, which aren't counted, often outweigh it.", "The remaining notes are on the crystal's structure and ground state.", "Without a U, the gap in r²SCAN of a compound with moments on an open d shell can be several times too narrow.", "The ground state leaves out spin–orbit coupling, which is strong on Ru, and can change or remove the moments, and with them the order and any gap."]}, "run_times": {"this_property": ["r²SCAN single point with electric field gradients (60 atoms, 60 k-points, spin-polarised): 3.4 min on 16 vCPUs (AMD EPYC).", "r²SCAN single point (60 atoms, 60 k-points, spin-polarised): 5.6 min on 16 vCPUs (AMD EPYC).", "Together these used 2.4 vCPU-hours."]}}